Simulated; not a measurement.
{"formula": "HIO3", "space_group": "P2_12_12_1", "property": "quasiparticle band gap", "method": {"name": "G₀W₀ from r²SCAN, without phonons or spin–orbit coupling, but for the values that name the coupling", "program": "dft", "known_error": "In our tests on 25 oxides such as SnO₂, CaO and LaAlO₃, G₀W₀ from r²SCAN missed 12 measured band gaps by 0.4 eV on average, either way, and lay 0.3 above 13 edges of absorption."}, "notes": ["For the gap with spin–orbit coupling, each band edge is moved as the coupling moves it in r²SCAN.", "Excitons absorb light below this gap: by some tens of meV in a covalent semiconductor, by up to several tenths of an eV in an oxide, and by 1 to 4 eV where molecular ions or separate groups, such as NO₂⁻ or VO₄³⁻, hold them.", "The DFT code gives the quasiparticle levels, and our own scripts extrapolate them in plane waves and k-points and interpolate them onto a denser mesh of k-points.", "Coordinates of k are in the reciprocal axes of the conventional cell."], "values": {"band_gap_eV": 5.2, "gap_type": "indirect", "valence_top_at": "near k = (0.23, 0, 0)", "conduction_bottom_at": "Γ", "least_direct_gap_eV": 5.28, "least_direct_gap_at": "Γ", "numerical_error_eV": 0.07, "quasiparticle_weight_at_valence_top": 0.77, "quasiparticle_weight_at_conduction_bottom": 0.81, "gap_between_the_same_states_in_r²SCAN_eV": 3.6, "gap_between_the_same_states_with_bare_exchange_eV": 11.5, "band_gap_with_spin_orbit_eV": 5.02, "gap_type_with_spin_orbit": "indirect, but nearly direct", "conduction_bottom_with_spin_orbit_at": "near k = (0, 0.08, 0)", "least_direct_gap_with_spin_orbit_eV": 5.09}, "structure": {"cell": {"a": 5.449, "b": 5.782, "c": 7.587}, "sites": [["H", "4a", 0.2411, 0.1755, 0.3678], ["I", "4a", 0.2102, 0.5916, 0.338], ["O", "4a", 0.0724, 0.9748, 0.2566], ["O", "4a", 0.1, 0.6657, 0.5538], ["O", "4a", 0.16, 0.6968, 0.9203]], "relaxed_in": "r²SCAN+rVV10", "starting_structure": "a measured one, of the deuterated compound, from the Crystallography Open Database"}, "ground_state": {"method": "r²SCAN+rVV10", "program": "dft", "energy_above_hull_meV_per_atom": 0, "band_gap_eV": 3.59, "band_gap_with_spin_orbit_eV": 3.4, "magnetic_order": "none"}, "notes_on_the_results": {"notes": ["G₀W₀ starts from r²SCAN without rVV10, whose gap on this structure is 3.60 eV.", "At their nearest, the two edges' k-points lie 0.26 Å⁻¹ apart.", "On 32 k-points, with the screening and the empty bands cut off at 100 eV, G₀W₀'s gap is an unconverged 4.97 eV. Extrapolating the mesh, from 16 and 32 points, changes that by −0.01 eV. Extrapolating the basis, by runs with harder PAW files and cutoffs of up to 260 eV on a coarser mesh, and by a remainder that is fitted to higher cutoffs in small cells, changes it by +0.24 eV. An edge lies between the mesh's points, where the correction is interpolated. The numerical error is about ±0.07 eV, mostly from the basis.", "The remaining notes are on the crystal's structure and ground state.", "Its volume ends 5% smaller than in the measured structure from which it began. The calculation leaves out thermal and zero-point expansion."]}, "run_times": {"this_property": ["G₀W₀@r²SCAN quasiparticle energies with their ground state, 4 runs (20 atoms): from 10 s (2 k-points, 615 bands, 100 eV screening cutoff) to 74 s (16 k-points, 615 bands, 100 eV screening cutoff) on 4 vCPUs (Intel Xeon), summing to 2.5 min.", "G₀W₀@r²SCAN quasiparticle energies with their ground state, 2 runs (20 atoms): 32 s (2 k-points, 2,348 bands, 260 eV screening cutoff) and 1.9 min (32 k-points, 615 bands, 100 eV screening cutoff) on 16 vCPUs (Intel Xeon).", "r²SCAN+rVV10 single point with band energies, 2 runs (20 atoms, 36 k-points): 13 s (bands at 3 k-points) and 14 s (bands at 7 k-points) on 4 vCPUs (Intel Xeon).", "r²SCAN single point, 2 runs (20 atoms): 15 s (36 k-points) and 27 s (160 k-points) on 4 vCPUs (AMD EPYC).", "r²SCAN single point with band energies (20 atoms, 36 k-points, bands at 73 k-points): 13 s on 16 vCPUs (AMD EPYC).", "r²SCAN single point with band energies, 2 runs (20 atoms, 36 k-points): 13 s (bands at 7 k-points) and 18 s (bands at 18 k-points) on 4 vCPUs (AMD EPYC).", "r²SCAN+SOC single point with band energies (20 atoms, 36 k-points, with a search for the band edges over many further k-points): 18 s on 16 vCPUs (Intel Xeon).", "r²SCAN single point with band energies (20 atoms, 36 k-points, bands at 3 k-points): 11 s on 4 vCPUs (Intel Xeon).", "Together these used 65 vCPU-minutes."]}}